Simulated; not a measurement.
{"formula": "ScNiZn3", "space_group": "Pm-3m", "property": "electric field gradients and quadrupole couplings", "method": {"name": "r²SCAN", "program": "our DFT code", "known_error": "In our tests on 74 crystals, 83 quadrupole couplings of various elements lay typically 10% from the measured ones, and within 25% four times in five, though small ones can be far off."}, "notes": ["The gradients are for atoms at rest. Vzz is the tensor's principal value of largest size. A coupling is the size of eQVzz/h, for the isotope's tabulated quadrupole moment Q (Stone, IAEA, INDC(NDS)-0833, 2021). A site's number counts its element's sites in the structure's order.", "The gradient at Ni is less sure than the known error says. In our repeats of gradients over 0.3 × 10²¹ V/m² that passed our other checks, our DFT code's and VASP's sizes differed by over a quarter at 17 of 48 sites of Ni and 12 of 44 of Ir, against 4% of all others."], "caution": "Some of these results are doubtful; see the notes after them.", "structure": {"cell": {"a": 6.06}, "sites": [["Sc", "3c", 0, 0.5, 0.5], ["Ni", "3d", 0.5, 0, 0], ["Zn", "1b", 0.5, 0.5, 0.5], ["Zn", "8g", 0.2133, 0.2133, 0.2133]], "relaxed_in": "r²SCAN", "starting_structure": "a calculated one from the Open Quantum Materials Database"}, "values": {"sites": {"Sc": {"Vzz_1e21_V_per_m2": 3.1, "asymmetry": 0.0, "Vzz_axis": "along ⟨100⟩ (towards a neighbouring Zn)", "isotope": "45Sc", "quadrupole_coupling_size_MHz": 16.5, "highest_NQR_line_MHz": 3.54}, "Ni": {"Vzz_1e21_V_per_m2": -0.88, "asymmetry": 0.0, "isotope": "61Ni", "quadrupole_coupling_size_MHz": 3.46, "highest_NQR_line_MHz": 1.73}, "Zn1": {"Vzz_1e21_V_per_m2": 0.0}, "Zn2": {"Vzz_1e21_V_per_m2": 6.49, "asymmetry": 0.0, "isotope": "67Zn", "quadrupole_coupling_size_MHz": 19.2, "highest_NQR_line_MHz": 5.75}}}, "ground_state": {"method": "r²SCAN", "program": "our DFT code", "energy_above_hull_meV_per_atom": 16, "magnetic_order": "none"}, "notes_on_the_results": {"notes": ["Among the atoms of Sc, Vzz lies along 3 different directions.", "At Ni and Zn2, a coarser mesh of k-points may change the gradient by up to a quarter, or by 0.04 × 10²¹ V/m² where it is small."]}, "run_times": {"this_property": ["Our DFT code, r²SCAN single point with electric field gradients, 2 runs (15 atoms): 19 s (500 k-points) and 29 s (864 k-points) on 4 vCPUs (AMD EPYC)."]}}